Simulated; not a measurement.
{"material": "amorphous Mg₅₇Si₂₉Al₁₄ oxide", "family": "silicate, aluminate and oxynitride glasses", "design": {"Al": 14, "Mg": 57, "Sr": 0, "La": 0, "Y": 0, "Sc": 0, "Ta": 0, "Ti": 0, "nitrogen": 0}, "nominal_atomic_percent": {"Mg": 24.15, "Si": 12.29, "Al": 5.93, "O": 57.63}, "method": "A learned potential (a NEP fitted to r²SCAN) cooled 16 melts of about 400 atoms from 3718 K at 7 K/ps in LAMMPS. Anions were kept from pairing in the melts, and any percentage of N in the name is of the anions. The densities and neighbours are the potential's, at 300 K, over the 16 that stayed amorphous. The mean coordination counts the anions around a cation, which lie within 2.4 Å of Al, 2.7 Å of Mg and 2.1 Å of Si. The neighbours are counted in the same way. The rest are means over small cells, which the potential quenched faster. r²SCAN in the DFT code relaxed the atoms without spin, in a cell whose volume the potential had set, and HSE06 was run on the result. A gap lies between a cell's highest filled and lowest empty levels at Γ, so tail and defect states count. The formation energy is from the elements' crystals and O₂ and N₂ molecules, with no correction. The quench is many orders of magnitude faster than any real melt's, and the glass has no hydrogen or pores, so a deposited film may be denser or lighter. This composition may crystallise or unmix when it is really melted.", "check_against_measurements": {"summary": "This method's density was compared with 56 measurements on bulk silicate, aluminate and oxynitride glasses, of which 23 were new after the potential's last refit. It was 4% low on average and 11% low at worst, in the only glass with Ta, and a change between two glasses was off by 3.7% (root mean square). Only one glass had Ti, and every one with nitrogen also had Mg, Sr, Sc, Y or La. The number density is the same quantity over the known mean mass, so it has the same errors. No deposited film was compared, and nor was any gap, formation energy or coordination number.", "properties": {"density": {"bar": "met", "least_change_taken_as_resolved": "8%"}, "number density": {"bar": "met", "least_change_taken_as_resolved": "8%"}}}, "density_g_per_cm3": {"mean": 2.782, "standard_error": 0.008}, "atoms_per_nm3": {"mean": 83.165, "standard_error": 0.249}, "mean_coordination": {"mean": 4.534, "standard_error": 0.01}, "formation_energy_ev_per_atom": {"mean": -2.938, "standard_error": 0.005}, "r2scan_gap_ev": {"mean": 4.066, "standard_error": 0.053}, "hse06_gap_ev": {"mean": 5.127, "standard_error": 0.053}, "each_glass_density_g_per_cm3": [2.776, 2.777, 2.76, 2.796, 2.77, 2.826, 2.825, 2.734, 2.84, 2.783, 2.757, 2.733, 2.771, 2.816, 2.802, 2.74], "neighbours": {"Al": {"O": {"number": 4.121, "distance_angstrom": 1.784}}, "Mg": {"O": {"number": 4.906, "distance_angstrom": 2.094}}, "Si": {"O": {"number": 4.0, "distance_angstrom": 1.638}}}, "small_cells": {"asked": 6, "relaxed": 6, "with_hse06": 6, "whose_relaxation_ended_early": 0, "with_crystalline_order": 0}, "run_times": ["a learned potential's quench at 7 K/ps in LAMMPS, 4 melts to a run, 4 runs (399 to 401 atoms): 4,291 to 7,283 s each on 4 vCPUs (AMD EPYC).", "a learned potential's quench of 6 small cells in LAMMPS (78 atoms): 343 s on 4 vCPUs (AMD EPYC).", "r²SCAN relaxation, 6 runs (78 to 80 atoms): 10 to 43 s each on 16 vCPUs (AMD EPYC).", "r²SCAN single point, 6 runs (78 to 80 atoms): 7 to 17 s each on 16 vCPUs (AMD EPYC).", "HSE06 single point, 6 runs (78 to 80 atoms): 17 to 48 s each on 16 vCPUs (AMD EPYC, Intel Xeon)."]}